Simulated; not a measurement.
{"title": "Si₂H₆(g) + H* → Si₂H₅* + H₂(g), at a surface Sn atom next to Ge on H-covered Ge(001)-2×1", "sort": "exchange with a surface group", "process": "epitaxy on Ge from the vapour, or its doping, pretreatment or contamination", "equation": "Si₂H₆(g) + H* → Si₂H₅* + H₂(g)", "surface": "H-covered Ge(001)-2×1: rows of dimers, eight to a cell. Each dangling bond bears H. The site is the two atoms of one dimer (Sn and Ge), which each bear H. The step takes place at the first of those two atoms. In the equation, * marks a group on the surface.", "molecules": ["disilane"], "series": [{"series": "exchange with a surface group, as the reaction changes (crystal: Ge; face: (001)-2×1; cover of the other sites: H; at a surface Sn atom next to Ge)", "what_changes": "the reaction", "here": "Si₂H₆(g) + H* → Si₂H₅* + H₂(g)"}, {"series": "exchange with a surface group, as the site's atoms change (reaction: Si₂H₆(g) + H* → Si₂H₅* + H₂(g); crystal: Ge; face: (001)-2×1; cover of the other sites: H)", "what_changes": "the site's atoms", "here": "at a surface Sn atom next to Ge"}], "method": {"slab": "The slab has 7 atomic layers, and was built at the bulk's r²SCAN+rVV10 lattice constants. Its lowest two layers are held, as is the underside's ending of H. The top's reconstruction and cover were chosen, and weren't tested against others. For this record DFT relaxed all but the 64 held atoms of the slab's 160 (SnGe₁₁₁H₄₈), in a periodic cell of 16.00 by 16.00 Å at 90° (2.56 nm²) that is 27.5 Å high.", "dft": "Plane-wave PAW DFT in our DFT code, with a cutoff of 510 eV (around which the plane waves fade out), the single k-point (0.25, 0.25), Gaussian smearing of 0.02 eV and a dipole correction. Each gas is one molecule in a box, at the same cutoff. Structures were converged on r²SCAN+rVV10's own forces, to 0.03 eV/Å unless a doubt says otherwise, by our optimiser, in which a learned potential only chooses the next point. Each energy is then a single point with a search for lower electronic states, magnetic ones included. The values in HSE06-D3(BJ), rev-vdW-DF2, RPBE and ωB97M-V are such single points on r²SCAN+rVV10's structures, and not those methods' own minima or saddles. RPBE has no dispersion term, so can put a state that dispersion binds, as it does a large adsorbed molecule, far too high.", "search": "Paths were searched with the potential PET-MAD (PET-MAD-S 1.6, learned from r²SCAN without spin), with D3(BJ) added. From 2 choices of reacting atoms it relaxed 112 poses with the bonds half made, tried to climb from 16 of them to saddles, and drove the bonds from 26 other starts, and found 2 paths, repeats included. The choices were of these sorts: the two bonds swap partners; the molecule's Si atom gives one of its own H atoms to the leaving group, and takes the surface's. One of the lowest paths was then tried in DFT. Each saddle has a negative curvature in DFT, and was followed down on both sides. A lower path, or another reaction altogether, may exist. Any barrier between the gas and the path's start wasn't searched for in DFT.", "clusters": "A value “on a cluster” is the slab's in ωB97M-V, plus the named method's less ωB97M-V's on H16Ge3Si2Sn, which is cut from each structure around the reacting atoms, with H on its 8 cut bonds. A gas is its own cluster. Those runs are our DFT code's, all-electron and scalar-relativistic, with the functionals in x2c-TZVPPall with added diffuse functions, and with no counterpoise correction. CCSD(T) is on restricted Hartree–Fock orbitals, with a frozen core and frozen natural orbitals, in x2c-TZVPPall, and MP2 adds the step to x2c-QZVPPall with diffuse functions, without extrapolating. Whatever the cluster leaves out, such as most of a molecule's binding by dispersion, stays the hybrid's. As a test of the cut, the change from r²SCAN+rVV10 to ωB97M-V in the barrier differs by 0.02 eV between cluster and slab, or 1% of that value.", "zero_point_terms": "They are harmonic, from the vibrations of 14 atoms at and around the reacting bonds, with all the others held. Each is for r²SCAN+rVV10's own states, and needn't suit a method whose value is between others.", "warnings": "The optimiser's points go through the program's interface for dynamics, which can warn of a trajectory's energy whenever the search jumps to an unrelated structure. A real change of electronic state at a given structure shows against its single point, and is then listed as a doubt."}, "known_errors": ["This sort of step hasn't been checked against measurements. Where 17 of our saddles' energies from the gas were set against experiments, mostly for small molecules on silicon and metals, r²SCAN+rVV10 was off by 0.38 eV on average (70% of their mean size), and too low in 16. On the same structures the error was 0.30 eV (55%) in rev-vdW-DF2, 0.28 eV (51%) in RPBE.", "In 94 random steps of this kind, a second search with two to four times the tries found a path more than 0.1 eV lower, or one with no barrier, in 6, where barriers averaged 1.0 eV. Six slower ones hadn't ended, and neither search can find a mechanism that wasn't among its routes.", "On our structures, mostly of non-metals, VASP's single points repeated 133 of r²SCAN+rVV10's barriers to 0.008 eV on average (1% of their mean size), and 159 reaction energies to 0.012 eV (1%). A finer k-mesh moved such values by under 0.01 eV on average (under 1%), and by 0.17 eV at most.", "Energies are electronic ones, extrapolated to no smearing, with no zero-point, thermal or entropy terms and no spin–orbit coupling. They hold for this slab and coverage, and the slab's size wasn't varied for this case."], "reacting_bonds": {"site_and_mechanism": "the molecule's Si atom gives one of its own H atoms to the leaving group, and takes the surface's", "bonds_to_form": ["Si162–Sn11", "Si162–H159", "H164–H163"], "bonds_to_break": ["Si162–H163", "Si162–H164", "Sn11–H159"]}, "outcome": "One saddle was found on the path.", "values": [{"quantity": "barrier", "definition": "The energy of the saddle less that of the adsorbed complex. The path itself starts 0.06 eV above the latter, and no barrier between those two was calculated.", "eV": {"r²SCAN+rVV10": 2.17, "CCSD(T) on a cluster": 2.39, "HSE06-D3(BJ)": 2.24, "rev-vdW-DF2": 2.07, "RPBE": 1.94, "ωB97M-V": 2.32}, "agreement": "The slab's 4 methods with dispersion span 0.25 eV, or 12% of r²SCAN+rVV10's value.", "zero_point_term_to_add_eV": {"r²SCAN+rVV10": -0.12}}, {"quantity": "saddle's energy from the gas", "definition": "The energy of the saddle less that of the reactants apart. It's negative where the saddle lies below the gas's level.", "eV": {"r²SCAN+rVV10": 1.82, "CCSD(T) on a cluster": 1.93, "HSE06-D3(BJ)": 1.7, "rev-vdW-DF2": 1.74, "RPBE": 2.28, "ωB97M-V": 1.85}, "agreement": "The slab's 4 methods with dispersion agree on the sign, and span 0.15 eV, or 8% of r²SCAN+rVV10's value. RPBE, without dispersion, has the same sign as r²SCAN+rVV10.", "zero_point_term_to_add_eV": {"r²SCAN+rVV10": -0.08}}, {"quantity": "reverse barrier", "definition": "The energy of the saddle less that of the path's end.", "eV": {"r²SCAN+rVV10": 2.42, "CCSD(T) on a cluster": 2.58, "HSE06-D3(BJ)": 2.49, "rev-vdW-DF2": 2.36, "RPBE": 2.32, "ωB97M-V": 2.45}, "agreement": "The slab's 4 methods with dispersion span 0.13 eV, or 5% of r²SCAN+rVV10's value.", "zero_point_term_to_add_eV": {"r²SCAN+rVV10": -0.04}}, {"quantity": "largest rise", "definition": "Each method's own largest rise from one state to a later one, between the reactants and the products, among the states that it calculated. In r²SCAN+rVV10 it's from the adsorbed complex to the saddle.", "eV": {"r²SCAN+rVV10": 2.17, "CCSD(T) on a cluster": 2.39, "HSE06-D3(BJ)": 2.24, "rev-vdW-DF2": 2.07, "RPBE": 2.28, "ωB97M-V": 2.32}, "agreement": "The slab's 4 methods with dispersion span 0.25 eV, or 12% of r²SCAN+rVV10's value.", "zero_point_term_to_add_eV": {"r²SCAN+rVV10": -0.12}}, {"quantity": "adsorption energy", "definition": "The energy of the adsorbed complex less that of the reactants apart. It's negative where the gas binds, before it reacts. Only places near the reacting sites were searched.", "eV": {"r²SCAN+rVV10": -0.35, "CCSD(T) on a cluster": -0.46, "HSE06-D3(BJ)": -0.53, "rev-vdW-DF2": -0.32, "RPBE": 0.34, "ωB97M-V": -0.47}, "agreement": "The slab's 4 methods with dispersion agree on the sign, and span 0.21 eV, or 60% of r²SCAN+rVV10's value. RPBE, without dispersion, has the opposite sign to r²SCAN+rVV10.", "zero_point_term_to_add_eV": {"r²SCAN+rVV10": 0.04}}, {"quantity": "reaction energy", "definition": "The energy of the products apart less that of the reactants apart. It's negative where the step releases energy. The surface after was relaxed from this path's end, and may not be in its lowest form.", "eV": {"r²SCAN+rVV10": -0.54, "CCSD(T) on a cluster": -0.58, "HSE06-D3(BJ)": -0.71, "rev-vdW-DF2": -0.57, "RPBE": -0.11, "ωB97M-V": -0.52}, "agreement": "The slab's 4 methods with dispersion agree on the sign, and span 0.19 eV, or 35% of r²SCAN+rVV10's value. RPBE, without dispersion, has the same sign as r²SCAN+rVV10.", "zero_point_term_to_add_eV": {"r²SCAN+rVV10": -0.08}}, {"quantity": "reaction energy before anything leaves", "definition": "The energy of the path's end less that of the reactants apart.", "eV": {"r²SCAN+rVV10": -0.59, "CCSD(T) on a cluster": -0.65, "HSE06-D3(BJ)": -0.79, "rev-vdW-DF2": -0.62, "RPBE": -0.05, "ωB97M-V": -0.6}, "agreement": "The slab's 4 methods with dispersion agree on the sign, and span 0.20 eV, or 34% of r²SCAN+rVV10's value. RPBE, without dispersion, has the same sign as r²SCAN+rVV10.", "zero_point_term_to_add_eV": {"r²SCAN+rVV10": -0.04}}, {"quantity": "desorption energy of what leaves", "definition": "The energy of the products apart less that of the path's end. It includes the surface's relaxation afterwards, and no barrier to it was searched for.", "eV": {"r²SCAN+rVV10": 0.05, "CCSD(T) on a cluster": 0.07, "HSE06-D3(BJ)": 0.08, "rev-vdW-DF2": 0.05, "RPBE": -0.06, "ωB97M-V": 0.08}, "agreement": "The slab's 4 methods with dispersion agree on the sign, and span 0.03 eV. RPBE, without dispersion, has the opposite sign to r²SCAN+rVV10.", "zero_point_term_to_add_eV": {"r²SCAN+rVV10": -0.04}}], "rate_constants": {"about": "log₁₀ of rates in s⁻¹ over one saddle at one site, by harmonic transition-state theory. Each takes its method's energies, and r²SCAN+rVV10's quantum vibrations of the atoms that the zero-point terms cover, with those under 50 cm⁻¹ raised to that. The spread is that of the methods with dispersion. It isn't the whole error, since tunnelling, other paths, anharmonic motion and the other atoms' entropy are left out. None is given where a barrier is too low for the theory, or from a molecule that the method binds by under 3kT. They haven't been checked against measurements, and aren't rates of growth or etching.", "tables": [{"of": "From the gas over the saddle. It's for a free site and an ideal gas at 1 Torr, and holds while adsorbed molecules mostly desorb again. None is given where they would mostly fill the site.", "rates": [{"celsius": 300, "log10_per_second": {"r²SCAN+rVV10": -12.6, "CCSD(T) on a cluster": -13.5, "HSE06-D3(BJ)": -11.5, "rev-vdW-DF2": -11.9, "RPBE": -16.6, "ωB97M-V": -12.8}, "spread_in_decades": 2.0}, {"celsius": 400, "log10_per_second": {"r²SCAN+rVV10": -10.1, "CCSD(T) on a cluster": -10.9, "HSE06-D3(BJ)": -9.2, "rev-vdW-DF2": -9.6, "RPBE": -13.5, "ωB97M-V": -10.3}, "spread_in_decades": 1.7}, {"celsius": 500, "log10_per_second": {"r²SCAN+rVV10": -8.3, "CCSD(T) on a cluster": -9.0, "HSE06-D3(BJ)": -7.5, "rev-vdW-DF2": -7.8, "RPBE": -11.3, "ωB97M-V": -8.5}, "spread_in_decades": 1.5}]}, {"of": "From the adsorbed complex over the saddle. The molecule can desorb instead, so this doesn't rank gases by how readily they react.", "rates": [{"celsius": 300, "log10_per_second": {"r²SCAN+rVV10": -4.5, "CCSD(T) on a cluster": -6.4, "HSE06-D3(BJ)": -5.1, "rev-vdW-DF2": -3.6, "RPBE": null, "ωB97M-V": -5.8}, "spread_in_decades": 2.8}, {"celsius": 400, "log10_per_second": {"r²SCAN+rVV10": -1.8, "CCSD(T) on a cluster": -3.4, "HSE06-D3(BJ)": -2.2, "rev-vdW-DF2": -1.0, "RPBE": null, "ωB97M-V": -2.9}, "spread_in_decades": 2.4}, {"celsius": 500, "log10_per_second": {"r²SCAN+rVV10": 0.3, "CCSD(T) on a cluster": -1.1, "HSE06-D3(BJ)": -0.1, "rev-vdW-DF2": 1.0, "RPBE": null, "ωB97M-V": -0.7}, "spread_in_decades": 2.1}]}]}, "states": {"about": "All of these are r²SCAN+rVV10's, unless a key names another method. An atom's number is its place in the cell, and a bonded neighbour is any atom within about 1.3 times the sum of the covalent radii, which at a saddle can be a mere contact. Energies count from the surface before the step, with any arriving gas far away. An imaginary wavenumber is from DFT's curvature along a direction that the optimiser's model gave, so its size is a lower limit. Stiff vibrations are the harmonic ones above 1300 cm⁻¹, of the atoms around the reacting bonds alone. Bader's charges are left out where their basins were doubtful, and on a slab with covalent bonds between like atoms, where their signs can mislead. Löwdin's are on another scale, and are too positive by the electrons that their orbitals miss, as their mean shows. A slab's gap and edges are those of the whole thin slab at its k-points, surface states and underside included, so they aren't the material's own. Those points omit Γ, so they can overstate even the slab's gap, and serve only to compare states. Where a molecule has no bound empty level, its LUMO is a state of its box. The dipole is the whole cell's, and is positive where its positive end is on top.", "in_order": [{"state": "the surface before the step", "is": "a minimum", "lengths_Å": {"Sn11–H159": 1.72}, "stiff_vibrations_per_cm": [1851, 2051], "bonded_neighbours_Å": {"Sn11": "H159 1.72, Ge23 2.61, Ge27 2.61, Ge12 2.67", "H159": "Sn11 1.72"}, "loewdin_charges_e": {"Sn11": 0.34, "H159": -0.07, "mean of all atoms": 0.03}, "gap_eV": {"r²SCAN+rVV10": 1.78, "HSE06-D3(BJ)": 2.17}, "band_edges_from_the_vacuum_eV": {"r²SCAN+rVV10": {"highest_filled": -5.12, "lowest_empty": -3.34}, "HSE06-D3(BJ)": {"highest_filled": -5.29, "lowest_empty": -3.12}}, "dipole_e_Å": 0.19}, {"state": "the arriving gas", "is": "a molecule of Si₂H₆", "lengths_Å": {"H164–H163": 2.41, "Si162–H163": 1.48, "Si162–H164": 1.48}, "stiff_vibrations_per_cm": [2209, 2214, 2215, 2216, 2224, 2225], "bonded_neighbours_Å": {"Si162": "H165 1.48, H164 1.48, H163 1.48, Si161 2.34", "H163": "Si162 1.48", "H164": "Si162 1.48"}, "loewdin_charges_e": {"Si162": 0.4, "H163": -0.07, "H164": -0.07, "mean of all atoms": 0.05}, "homo_lumo_gap_eV": {"r²SCAN+rVV10": 7.19, "HSE06-D3(BJ)": 7.45}}, {"state": "the adsorbed complex", "is": "a minimum off the path, the lowest that was found with the gas whole, which may lie at another site", "energy_eV": -0.35, "lengths_Å": {"H164–H163": 2.41, "Si162–H163": 1.49, "Si162–H164": 1.49, "Si161–H154": 2.79, "Si162–H154": 2.79}, "stiff_vibrations_per_cm": [1835, 2053, 2181, 2192, 2200, 2205, 2208, 2212], "bonded_neighbours_Å": {"H154": "Ge10 1.54", "Si161": "H167 1.49, H166 1.49, H168 1.49, Si162 2.35", "Si162": "H163 1.49, H164 1.49, H165 1.49, Si161 2.35", "H163": "Si162 1.49", "H164": "Si162 1.49"}, "loewdin_charges_e": {"H154": -0.05, "Si161": 0.37, "Si162": 0.37, "H163": -0.06, "H164": -0.07, "mean of all atoms": 0.03}, "gap_eV": {"r²SCAN+rVV10": 1.78, "HSE06-D3(BJ)": 2.17}, "dipole_e_Å": 0.16}, {"state": "the path's start", "is": "a minimum", "energy_eV": -0.29, "lengths_Å": {"Si162–Sn11": 4.25, "Si162–H159": 2.98, "H164–H163": 2.41, "Si162–H163": 1.49, "Si162–H164": 1.49, "Sn11–H159": 1.72}}, {"state": "the saddle", "is": "a saddle", "energy_eV": 1.82, "lengths_Å": {"Si162–Sn11": 3.88, "Si162–H159": 2.69, "H164–H163": 1.1, "Si162–H163": 1.55, "Si162–H164": 1.64, "Sn11–H159": 1.73}, "angles_deg": {"H163–Si162–Sn11": 157, "H164–Si162–Sn11": 159, "H159–Sn11–Si162": 36, "H163–Si162–H159": 175, "H164–Si162–H159": 143, "Sn11–H159–Si162": 121, "Si162–H163–H164": 74, "Si162–H164–H163": 65}, "imaginary_wavenumber_per_cm": 896, "stiff_vibrations_per_cm": [1717, 1817, 2025, 2053, 2163, 2169, 2204, 2213], "bonded_neighbours_Å": {"Sn11": "H159 1.73, Ge23 2.61, Ge27 2.61, Ge12 2.67", "H159": "Sn11 1.73", "Si162": "H165 1.49, H163 1.55, H164 1.64, Si161 2.34", "H163": "Si162 1.55", "H164": "Si162 1.64"}, "loewdin_charges_e": {"Sn11": 0.34, "H159": -0.09, "Si162": 0.02, "H163": 0.08, "H164": 0.12, "mean of all atoms": 0.03}, "gap_eV": {"r²SCAN+rVV10": 1.77, "HSE06-D3(BJ)": 2.16}, "dipole_e_Å": 0.25}, {"state": "the path's end", "is": "a minimum", "energy_eV": -0.59, "lengths_Å": {"Si162–Sn11": 2.58, "Si162–H159": 1.49, "H164–H163": 0.74, "Si162–H163": 3.78, "Si162–H164": 3.41, "Sn11–H159": 3.3}, "stiff_vibrations_per_cm": [2051, 2176, 2197, 2200, 2209, 2216, 4396], "bonded_neighbours_Å": {"Sn11": "Si162 2.58, Ge23 2.62, Ge27 2.62, Ge12 2.68", "H159": "Si162 1.49", "Si162": "H165 1.49, H159 1.49, Si161 2.34, Sn11 2.58", "H163": "H164 0.74", "H164": "H163 0.74"}, "loewdin_charges_e": {"Sn11": 0.22, "H159": -0.05, "Si162": 0.21, "H163": 0.03, "H164": 0.04, "mean of all atoms": 0.03}, "gap_eV": {"r²SCAN+rVV10": 1.77, "HSE06-D3(BJ)": 2.16}, "dipole_e_Å": 0.27}, {"state": "the surface after the step", "is": "a minimum", "lengths_Å": {"Si162–Sn11": 2.58, "Si162–H159": 1.49, "Sn11–H159": 3.31}, "stiff_vibrations_per_cm": [2048, 2182, 2197, 2200, 2209, 2219], "bonded_neighbours_Å": {"Sn11": "Si162 2.58, Ge23 2.62, Ge27 2.62, Ge12 2.68", "H159": "Si162 1.49", "Si162": "H165 1.49, H159 1.49, Si161 2.34, Sn11 2.58"}, "loewdin_charges_e": {"Sn11": 0.22, "H159": -0.05, "Si162": 0.21, "mean of all atoms": 0.03}, "gap_eV": {"r²SCAN+rVV10": 1.77, "HSE06-D3(BJ)": 2.16}, "band_edges_from_the_vacuum_eV": {"r²SCAN+rVV10": {"highest_filled": -5.07, "lowest_empty": -3.3}, "HSE06-D3(BJ)": {"highest_filled": -5.25, "lowest_empty": -3.08}}, "dipole_e_Å": 0.26}, {"state": "the leaving gas", "is": "a molecule of H₂", "lengths_Å": {"H164–H163": 0.74}, "stiff_vibrations_per_cm": [4428], "bonded_neighbours_Å": {"H163": "H164 0.74", "H164": "H163 0.74"}, "loewdin_charges_e": {"H163": 0.04, "H164": 0.04, "mean of all atoms": 0.04}, "homo_lumo_gap_eV": {"r²SCAN+rVV10": 10.91, "HSE06-D3(BJ)": 11.49}}]}, "structures": {"about": "Positions in Å of the reacting groups and the atoms that hold them, with the vacuum along +z. The slab is periodic in its plane, so two bonded atoms may be printed a cell apart. The minima and saddles are r²SCAN+rVV10's.", "the path's start": "Sn11 8.73 7.99 15.53; Ge12 11.39 8.00 15.40; Ge23 8.09 5.93 14.06; Ge27 8.09 10.07 14.09; H159 8.09 7.92 17.13; Si161 6.19 10.63 18.16; Si162 8.21 10.05 19.21; H163 9.37 10.19 18.29; H164 8.42 10.96 20.37; H165 8.17 8.65 19.70; H166 5.05 10.04 18.91; H167 6.03 12.11 18.15; H168 6.13 10.14 16.75", "the saddle": "Sn11 8.73 7.98 15.52; Ge12 11.39 8.00 15.40; Ge23 8.09 5.92 14.05; Ge27 8.08 10.08 14.10; H159 8.09 7.86 17.12; Si161 6.24 10.43 18.17; Si162 8.40 9.87 18.89; H163 8.69 10.97 19.95; H164 7.67 10.63 20.16; H165 8.31 8.67 19.78; H166 5.14 9.70 18.85; H167 6.05 11.89 18.37; H168 6.13 10.15 16.71", "the path's end": "Sn11 8.72 7.99 15.57; Ge12 11.39 8.00 15.40; Ge23 8.10 5.94 14.05; Ge27 8.09 10.05 14.08; H159 6.50 6.62 17.58; Si161 6.14 9.72 18.07; Si162 7.40 7.78 17.78; H163 10.34 10.12 18.19; H164 9.82 10.00 18.70; H165 8.29 7.49 18.94; H166 4.92 9.48 18.89; H167 6.95 10.79 18.72; H168 5.72 10.20 16.73"}, "run_times": ["relaxations with the learned potential PET-MAD and D3(BJ) (160 atoms): 27 s on 8 vCPUs (AMD EPYC).", "search for the step's paths with the learned potential PET-MAD and D3(BJ) (168 atoms): 7,486 s on 16 vCPUs (AMD EPYC).", "r²SCAN+rVV10 relaxation in our DFT code, with the learned potential PET-MAD choosing the steps, 5 runs (160 to 168 atoms): 115 to 309 s each on 16 vCPUs (AMD EPYC, Intel Xeon, Intel Xeon 6975P-C).", "r²SCAN+rVV10 single point in our DFT code, with a search for lower electronic states, 8 runs (160 to 168 atoms): 228 to 570 s each on 16 vCPUs (AMD EPYC, AMD EPYC 9755, Intel Xeon).", "r²SCAN+rVV10 relaxation of a molecule in our DFT code, with the learned potential PET-MAD choosing the steps, 2 runs (2 to 8 atoms): 16 to 19 s each on 8 vCPUs (AMD EPYC).", "r²SCAN+rVV10 single point of a molecule in our DFT code, with a search for lower electronic states, 2 runs (2 to 8 atoms): 25 to 28 s each on 8 vCPUs (AMD EPYC, AMD EPYC 9755).", "r²SCAN+rVV10 search for saddles and their ends in our DFT code, with the learned potential PET-MAD choosing the steps (168 atoms): 2,986 s on 16 vCPUs (Intel Xeon).", "rev-vdW-DF2 single point of a molecule in our DFT code, with a search for lower electronic states, 2 runs (2 to 8 atoms): 10 to 11 s each on 8 vCPUs (AMD EPYC, AMD EPYC 9755).", "RPBE single point of a molecule in our DFT code, with a search for lower electronic states, 2 runs (2 to 8 atoms): 6 to 7 s each on 8 vCPUs (AMD EPYC, AMD EPYC 9755).", "HSE06-D3(BJ) single point of a molecule in our DFT code, with a search for lower electronic states, 2 runs (2 to 8 atoms): 9 to 13 s each on 8 vCPUs (AMD EPYC, AMD EPYC 9755).", "ωB97M-V single point of a molecule in our DFT code, with a search for lower electronic states, 2 runs (2 to 8 atoms): 47 to 54 s each on 8 vCPUs (AMD EPYC, AMD EPYC 9755).", "rev-vdW-DF2 single point in our DFT code, with a search for lower electronic states (160 atoms): 245 s on 16 vCPUs (AMD EPYC).", "RPBE single point in our DFT code, with a search for lower electronic states (160 atoms): 249 s on 16 vCPUs (Intel Xeon).", "a run of our DFT code that needed more memory, 2 runs (160 atoms): 667 to 1,033 s each on 16 vCPUs (AMD EPYC, Intel Xeon).", "HSE06-D3(BJ) single point in our DFT code, with a search for lower electronic states (160 atoms): 2,155 s on 32 vCPUs (Intel Xeon).", "ωB97M-V single point in our DFT code, with a search for lower electronic states (160 atoms): 3,157 s on 32 vCPUs (AMD EPYC).", "rev-vdW-DF2 single points on 4 structures in our DFT code, with a search for lower electronic states (168 atoms): 960 s on 16 vCPUs (Intel Xeon).", "RPBE single points on 4 structures in our DFT code, with a search for lower electronic states (168 atoms): 2,680 s on 16 vCPUs (Intel Xeon).", "HSE06-D3(BJ) single points on 4 structures in our DFT code, with a search for lower electronic states (168 atoms): 180 s on one H100.", "ωB97M-V single points on 4 structures in our DFT code, with a search for lower electronic states (168 atoms): 507 s on one H100.", "r²SCAN+rVV10 force constants by finite differences in our DFT code, 5 runs (160 to 168 atoms): 1,401 to 6,793 s each on 16 vCPUs (AMD EPYC, Intel Xeon).", "r²SCAN+rVV10 force constants by finite differences in our DFT code, 2 runs (2 to 8 atoms): 29 to 80 s each on 8 vCPUs (AMD EPYC, AMD EPYC 9755).", "single points of a molecule or a capped cluster in HSE06-D3(BJ), ωB97M-V, r²SCAN+rVV10, in a triple-zeta basis, in our DFT code, 7 runs (2 to 22 atoms): 3 to 43 s each on 8 vCPUs (AMD EPYC, AMD EPYC 9755, Intel Xeon).", "CCSD(T) of a molecule or a capped cluster in a triple-zeta basis, with MP2 in a quadruple-zeta one, in our DFT code, 5 runs (14 to 22 atoms): 44 to 191 s each on 16 vCPUs (AMD EPYC 9755, Intel Xeon).", "CCSD(T) of a molecule or a capped cluster in a triple-zeta basis, with MP2 in a quadruple-zeta one, in our DFT code, 2 runs (2 to 8 atoms): 4 to 6 s each on 8 vCPUs (AMD EPYC, Intel Xeon)."]}